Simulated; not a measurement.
{"material": "amorphous Ni₅₇Zr₃₅Si₈", "nominal_atomic_percent": {"Ni": 57.0, "Si": 8.0, "Zr": 35.0}, "how_its_cells_were_made": "The learned potential PET-MAD-S 1.6 cooled 6 melts of about 100 atoms (starting temperature 2200 to 2400 K) at 24 to 26 K/ps, with its pressure corrected to DFT's, to 45% of their starting temperature, and then to 300 K in a few ps. VASP, in r²SCAN at one k-point, without spin, then relaxed each glass's atoms and volume at 0 K. So fast a quench leaves more disorder than a real glass has, and the composition may really crystallise or unmix.", "cell": "Number 4 of 6. One cell's values scatter about the glass's.", "atoms_in_the_cell": {"Ni": 57, "Si": 8, "Zr": 35}, "structure": {"method": "A learned potential's quench, relaxed in r²SCAN by VASP.", "cubic_cell_side_angstrom": 11.36, "positions_angstrom": {"Ni": [[4.16, 9.73, 10.3], [9.13, 4.04, 8.99], [5.23, 6.98, 6.81], [8.47, 7.53, 3.17], [8.08, 8.29, 5.49], [3.87, 2.8, 9.32], [9.86, 1.17, 2.38], [0.1, 10.74, 3.09], [1.31, 11.06, 10.73], [4.04, 3.34, 0.39], [7.44, 10.58, 5.24], [2.0, 8.68, 10.19], [0.0, 4.21, 9.5], [3.56, 9.95, 3.65], [6.94, 9.4, 11.28], [3.07, 4.88, 10.14], [8.23, 1.58, 8.74], [5.37, 2.02, 4.96], [3.74, 7.63, 2.87], [8.01, 0.77, 0.77], [5.68, 11.05, 3.62], [5.95, 4.34, 6.29], [11.23, 10.16, 6.88], [7.15, 6.18, 4.76], [10.52, 3.54, 2.06], [0.07, 7.23, 0.22], [3.45, 1.04, 4.05], [1.31, 3.79, 5.88], [4.48, 9.21, 7.87], [4.73, 5.86, 4.62], [5.91, 0.14, 0.15], [1.04, 6.27, 9.75], [9.51, 6.28, 5.08], [1.37, 4.32, 3.16], [3.46, 3.55, 4.37], [8.19, 8.58, 8.99], [9.68, 6.52, 9.43], [10.48, 8.77, 2.1], [0.83, 1.04, 6.81], [1.77, 6.54, 2.05], [0.66, 1.66, 1.09], [7.57, 1.2, 3.54], [10.9, 0.3, 8.94], [5.67, 2.07, 7.79], [8.51, 5.09, 2.71], [8.77, 10.74, 10.15], [2.31, 0.21, 2.18], [5.12, 5.03, 8.57], [4.09, 0.49, 8.63], [9.9, 7.96, 7.14], [2.13, 4.5, 8.03], [7.27, 5.38, 10.0], [3.29, 8.56, 5.72], [6.55, 4.14, 1.19], [1.5, 8.44, 3.82], [9.26, 2.87, 4.17], [8.59, 4.24, 6.17]], "Si": [[1.06, 8.24, 6.62], [7.15, 3.76, 8.12], [3.82, 4.95, 6.53], [5.23, 5.19, 10.95], [8.29, 2.77, 1.89], [6.64, 8.92, 7.13], [10.77, 4.42, 4.79], [2.72, 2.51, 2.14]], "Zr": [[1.2, 4.35, 0.49], [6.62, 3.96, 3.91], [2.12, 10.42, 8.3], [10.77, 6.25, 2.6], [9.25, 4.91, 0.14], [8.93, 8.0, 0.18], [7.8, 6.35, 7.43], [3.28, 7.03, 0.1], [1.44, 2.16, 9.29], [1.72, 10.67, 5.13], [11.01, 8.79, 9.29], [8.93, 10.57, 7.49], [4.89, 10.97, 6.04], [2.94, 7.02, 8.18], [5.84, 7.66, 9.7], [11.16, 5.75, 7.34], [10.53, 10.8, 0.57], [3.48, 0.84, 11.23], [3.93, 5.0, 2.35], [1.68, 9.21, 1.42], [10.41, 2.63, 7.11], [4.88, 9.58, 1.49], [5.68, 8.31, 4.41], [8.0, 10.07, 2.56], [3.25, 2.18, 6.63], [6.39, 2.55, 10.47], [6.36, 10.93, 9.06], [0.72, 2.04, 3.92], [6.47, 6.74, 1.68], [10.44, 8.69, 4.69], [9.87, 0.36, 4.85], [5.4, 1.75, 2.17], [7.52, 1.79, 6.13], [1.98, 6.17, 4.85], [9.96, 2.08, 10.73]]}}, "density": {"method": "The volume that VASP's r²SCAN gave after the learned potential's quench.", "known_error": "Against 31 measured amorphous metals it was 3% high on average, and its root-mean-square error in a change was 9%.", "g_per_cm3": 7.66}, "resistivity": {"method": "Calculated by the Kubo–Greenwood formula, in r²SCAN without spin, by our plane-wave PAW DFT code, at 500 eV on a shifted 3×3×3 mesh. The formula's delta function is broadened to a half-width of 0.1 eV at 1/e of its height. The conductivity is averaged over the axes. The structure is VASP's relaxed one, with no thermal motion, so the temperature enters only by the Fermi function. Spin–orbit coupling, localisation beyond the cell, and a real sample's impurities, voids and surfaces are left out.", "known_error": "It narrowly missed our bar on 93 measured amorphous metals with under 40% of Mn, Fe and Co. It was about 10% low on average, and the root-mean-square error of the logarithm was 26% (32% among films), against 53% for one constant. By a split made afterwards, the 71 that are based on transition metals give 21% against 28%, with 83% of clearly different pairs in the right order, where our bar is 85%. All ten that measure over 300 µΩ cm came out at 0.4 to 0.7 of that. Only one of the 93 held nitrogen, and none was a boride or phosphide of an early transition metal.", "at_300_k_microohm_cm": 208.0, "at_other_broadenings_microohm_cm": {"0.05 eV": 210.0, "0.2 eV": 193.0, "0.4 eV": 185.0}, "notes_on_the_results": {"cautions": ["The ten checked alloys that were calculated at over 200 µΩ cm came out at 0.5 to 1.4 of their measured values, and mostly too low."]}}, "density_of_states": {"method": "Our sums over the same levels, in r²SCAN without spin, by our plane-wave PAW DFT code, each broadened by exp(−x²/s²) with s = 0.15 eV, and counting both spins.", "known_error": "It wasn't checked against measurements. A measured Sommerfeld coefficient is larger than the bare one, by the electrons' coupling to vibrations and spins.", "at_the_fermi_level_per_ev_and_atom": 0.66}, "run_times": ["r²SCAN ground state and Kubo–Greenwood sums in our DFT code (100 atoms): 247 s on 16 vCPUs (AMD EPYC)."]}